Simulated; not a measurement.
{"formula": "C7H12N2O2", "space_group": "P-1", "property": "effective masses", "method": {"name": "r²SCAN+rVV10 without spin–orbit coupling or phonons, as the bare bands' conductivity masses, averaged over each edge's carriers at 300 K", "program": "The DFT code and BoltzTraP2 26.3.1", "known_error": "We have no test on crystals of molecules or on bands as narrow as its electrons', whose masses depend strongly on the functional, and whose real carriers often hop as small polarons."}, "notes": ["A carrier's mass is the harmonic mean over directions.", "The distance to the next band is the least at one k-point, among the states within 0.1 eV of the edge.", "Coordinates of k are in the reciprocal axes of the conventional cell.", "The remaining notes are on the crystal's structure and ground state.", "In a crystal of molecules, the gap in r²SCAN+rVV10 was typically 35 to 45% narrower than by G₀W₀ in our tests."], "values": {"electron_mass_mₑ": 4.7, "electron_masses_by_direction_mₑ": {"at 28° from [1−10]": 2.4, "at 10° from [11−1]": 8.0, "at 26° from the normal to the bc plane": 10}, "electron_density_of_states_mass_mₑ": 5.2, "effective_density_of_conduction_states_at_300_K_per_cm3": 3e+20, "conduction_bottom_at": "zone-boundary point k = (0.5, −0.5, 0)", "distance_to_the_next_conduction_band_eV": 0.03, "hole_mass_mₑ": 2.5, "hole_masses_by_direction_mₑ": {"along [1−1−1]": 1.1, "at 18° from [01−1]": 3.7, "at 26° from the normal to the bc plane": 46}, "hole_density_of_states_mass_mₑ": 6.0, "effective_density_of_valence_states_at_300_K_per_cm3": 3.7e+20, "valence_top_at": "near k = (0.34, 0.07, −0.18)", "distance_to_the_next_valence_band_eV": 0.1}, "structure": {"cell": {"a": 5.561, "b": 7.799, "c": 9.652, "alpha": 110.28, "beta": 90.86, "gamma": 110.21}, "sites": [["C", "2i", 0.003, 0.0604, 0.2585], ["C", "2i", 0.1399, 0.2964, 0.8677], ["C", "2i", 0.2336, 0.1322, 0.7802], ["C", "2i", 0.2335, 0.4907, 0.7002], ["C", "2i", 0.4497, 0.1352, 0.8825], ["C", "2i", 0.4904, 0.2778, 0.6045], ["C", "2i", 0.4974, 0.5169, 0.3108], ["H", "2i", 0.0501, 0.8169, 0.6746], ["H", "2i", 0.0413, 0.5245, 0.8888], ["H", "2i", 0.0621, 0.0815, 0.1567], ["H", "2i", 0.1067, 0.4054, 0.5923], ["H", "2i", 0.1643, 0.0595, 0.3239], ["H", "2i", 0.2498, 0.6428, 0.7298], ["H", "2i", 0.3345, -0.0042, 0.5769], ["H", "2i", 0.3827, 0.1225, 0.9852], ["H", "2i", 0.394, 0.4261, 0.3711], ["H", "2i", 0.3857, 0.4565, 0.1987], ["H", "2i", 0.3804, 0.729, 0.0899], ["H", "2i", 0.5075, 0.0117, 0.8244], ["O", "2i", 0.0731, 0.2942, 0.9899], ["O", "2i", 0.3863, 0.7568, 0.5013], ["N", "2i", 0.1143, 0.429, 0.817], ["N", "2i", 0.3244, 0.13, 0.6375]], "relaxed_in": "r²SCAN+rVV10", "starting_structure": "a measured one from the Crystallography Open Database"}, "ground_state": {"method": "r²SCAN+rVV10", "program": "dft", "energy_above_hull_meV_per_atom": 120, "magnetic_order": "none"}, "run_times": {"this_property": ["r²SCAN+rVV10 single point with band energies, 6 runs (46 atoms, 24 k-points): from 5 s (bands at 1 k-point) to 19 s (bands at 320 k-points) on 16 vCPUs, summing to 77 s.", "BoltzTraP2, band interpolation and Boltzmann transport (46 atoms, 9 bands, 609 irreducible k-points): 8 s on 4 vCPUs (AMD EPYC).", "Together these used 21 vCPU-minutes."]}}